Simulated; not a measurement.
{"formula": "Fe2VTe3", "space_group": "P2_1/m", "property": "orbital make-up of the electronic states", "method": {"name": "r²SCAN+rVV10, with Löwdin's projections of the states", "program": "our DFT code", "known_error": "In our tests on 61 crystals, our DFT code and VASP agreed within 0.05 eV on a centre and 1 point on a share nine times in ten, but another choice of orbitals often changes a share by 10 to 60% of itself, and typically moves a centre by 0.1 eV, or by 0.3 for an early metal's d and 0.7 for a metal's p."}, "notes": ["Our DFT code projects the states on free atoms' orbitals, made orthogonal by Löwdin's method, and our own script averages over energy, so counts and shares are approximate.", "A shell's centre is the mean energy of the middle 80% of its filled states, over all its element's atoms, and its marks are the means around their 10% and 90% points. Its count includes its share of the bonds, so a formally empty shell has one too.", "Energies are from the Fermi level, and states are counted down to −12 eV, or −17 for V 3d, Te 5s and Te 5p. A shell may have gaps between its marks, so its centre is a mean and needn't be a level. Weight in a distant band can pull a mark far out, and the centre too.", "Densities of states are of both spins, and are converged to about 5%, except beside narrow peaks and in dips. Those at the Fermi level are averaged over about 0.1 eV, so beside a steep edge they take in its tail.", "The rest of the states lies in shells that aren't named, such as most elements' outer s, or in no orbital, as between the atoms. Most metals' empty p shells aren't projected on, so their neighbours' counts and shares take in part of that weight.", "These states are calculated without spin–orbit coupling, which would split Te 5p.", "The remaining notes are on the crystal's structure and ground state.", "r²SCAN+rVV10 can give a metal moments that are too large, or that the real one lacks, and can choose the wrong order.", "r²SCAN puts the magnetic metals Cr, Fe and Co too low in energy beside many of their compounds, so this crystal's energy above the hull may be too high."], "caution": "The crystal's structure or ground state is in some doubt; see the notes after the results.", "structure": {"cell": {"a": 7.743, "b": 3.828, "c": 10.187, "beta": 104.48}, "sites": [["Fe", "2e", 0.0436, 0.25, 0.4443], ["Fe", "2e", 0.6112, 0.25, 0.0952], ["V", "2e", 0.2208, 0.25, 0.7068], ["Te", "2e", 0.5775, 0.25, 0.8338], ["Te", "2e", 0.7119, 0.25, 0.4801], ["Te", "2e", 0.9511, 0.25, 0.1772]], "relaxed_in": "r²SCAN+rVV10", "starting_structure": "a calculated one from the Alexandria database"}, "values": {"filled_shells": {"Fe 3d": {"electrons_per_atom": 6.6, "centre_eV": -3.26, "lower_mark_eV": -4.9, "upper_mark_eV": -1.0}, "V 3d": {"electrons_per_atom": 3.9, "centre_eV": -1.88, "lower_mark_eV": -4.4, "upper_mark_eV": -0.7}, "Te 5s": {"electrons_per_atom": 1.8, "centre_eV": -11.73, "lower_mark_eV": -12.5, "upper_mark_eV": -7.8}, "Te 5p": {"electrons_per_atom": 4.5, "centre_eV": -3.3, "lower_mark_eV": -5.4, "upper_mark_eV": -1.3}}, "states_at_the_fermi_level_per_eV_per_atom": 0.18, "mean_states_per_eV_per_atom_in_ranges_from_the_fermi_level": {"−1.5 to 0 eV": 0.69, "−0.3 to 0 eV": 0.077, "0 to 0.3 eV": 0.29, "0 to 1.5 eV": 0.79}, "shares_at_the_fermi_level_percent": {"Fe 3d": 52, "V 3d": 24, "Te 5p": 19, "the rest": 4}, "states_at_the_fermi_level_per_eV_per_atom_of_its_element": {"Fe 3d": 0.28, "V 3d": 0.26, "Te 5s": 0.001, "Te 5p": 0.069}}, "ground_state": {"method": "r²SCAN+rVV10", "program": "our DFT code", "energy_above_hull_meV_per_atom": 31, "magnetic_order": "antiferromagnetic"}, "notes_on_the_results": {"notes": ["Within 1.5 eV of the Fermi level the density of states, per eV and atom and averaged over about 0.1 eV, is highest (1.21) at +0.95 eV. Within 1.5 eV of the Fermi level it is lowest (0.055) at −0.15 eV.", "The remaining notes are on the crystal's structure and ground state.", "The ground state's bands, in r²SCAN+rVV10, touch or overlap only slightly, and that functional can close a real gap."]}, "run_times": {"this_property": ["Our DFT code, r²SCAN+rVV10 single point with density of states (24 atoms, 135 k-points, 612-point k-mesh for the density of states, spin-polarised): 2.7 min on 16 vCPUs (AMD EPYC)."]}}